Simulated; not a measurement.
{"formula": "K2PbUS4", "space_group": "P2/m", "property": "relaxed structure and formation energy", "method": {"name": "r²SCAN+rVV10", "program": "dft", "known_error": "On compounds of Pa to Cm in our tests, with or without rVV10, it missed over 50 measured formation enthalpies by 0.07 to 0.08 eV per atom and 147 volumes by 2.2% on average. Its competing phases and elements may have used any of our builds. Put on one zero, their energies agreed within 0.13 meV per atom in nine of ten, but about one magnetic run in fifty ended in another state."}, "notes": ["A learned potential took the relaxation's first steps, and DFT finished it. No distortion of lower symmetry was looked for, except any that an order of spins or orbitals brings, so the crystal may be unstable against one.", "The values with spin–orbit coupling rest on a further run, with no atom moved and the spins started along c. All the others leave it out. With Pa to Cm we haven't tested the coupling's effect on the formation energy against measurement, and it can differ much between functionals and between programs.", "The hull is built from a list of measured and predicted phases of these elements, in the same method. Most of those were relaxed by a learned potential and then loosely by DFT, which in a few left the potential's cell as it was.", "In our tests the cohesive energies of Th to Cm missed by up to 1 eV per atom.", "Without spin–orbit coupling, which lowers free atoms of Tl, Pb, Bi and Po, the cohesive energy is too high.", "A label such as K1 counts that element's sites, in the structure's order.", "The formation energy is relative to bcc K, fcc Pb, α-U and orthorhombic S₈.", "Our list of phases has no other structure of this formula, so none was compared.", "A partly filled 5f shell has several states in r²SCAN, and a calculation can end in one that is up to 0.1 eV per atom above the lowest, with another gap and another ranking of the magnetic orders.", "The moments on uranium are the spins alone, without the orbital moment, which opposes the spin and is usually as large or larger. The real moments on uranium, and their order, may be quite different, or they may vanish.", "Uranium has no stable isotope, so this crystal is radioactive.", "Its gap is called direct or indirect in the zone of the magnetic cell, which is twice as large as the crystal's primitive cell and folds its bands. r²SCAN puts the filled 5f levels of uranium too high and the empty ones too low, so the real gap may be much wider than r²SCAN's.", "With spin–orbit coupling a gap in r²SCAN+rVV10 is usually too narrow, so it needn't be nearer the real one than the gap without.", "r²SCAN+rVV10 can choose the wrong magnetic order, or give one to a crystal that really has none."], "caution": "Some of these results are doubtful; see the notes after them.", "values": {"formation_energy_eV_per_atom": -1.484, "energy_above_hull_meV_per_atom": 0, "cohesive_energy_eV_per_atom": 4.39, "band_gap_eV": 0.73, "gap_is_direct": false, "least_direct_gap_eV": 0.95, "density_g_per_cm3": 4.95, "volume_Å3_per_atom": 27.3, "magnetic_order": "antiferromagnetic", "kind_of_order_is_decided_in_this_method": false, "net_moment_μB_per_formula_unit": 0.0, "formation_energy_with_spin_orbit_eV_per_atom": -1.451, "band_gap_with_spin_orbit_eV": 0.52, "dimensions_of_bonding": 3, "is_polar": false, "nearest_neighbours_Å": {"U–S": 2.67, "Pb–S": 2.95, "K–S": 3.1}, "neighbours": {"K1": "6 S (4 at 3.27 and 2 at 3.34 Å) [KS₆ octahedron, angles 79 to 101°]", "K2": "6 S (2 at 3.10 and 4 at 3.12 Å) [KS₆ octahedron, angles 78 to 102°]", "Pb": "6 S at 2.95 Å [PbS₆ octahedron, angles 81 to 99°]", "U": "6 S (2 at 2.67 and 4 at 2.78 Å) [US₆ octahedron, angles 83 to 97°]", "S1": "1 U at 2.67 Å, 2 Pb at 2.95 Å and 3 K (2 at 3.12 and 1 at 3.34 Å)", "S2": "2 U at 2.78 Å, 1 Pb at 2.95 Å and 3 K (1 at 3.10 and 2 at 3.27 Å)"}, "lowest_mixture_of_other_formulas": [{"formula": "K2US3", "space_group": "C2/m", "share_of_atoms": 0.75, "formation_energy_eV_per_atom": -1.746, "structure_is_by_analogy": true}, {"formula": "PbS", "space_group": "Fm-3m", "share_of_atoms": 0.25, "formation_energy_eV_per_atom": -0.671, "structure_is_from": "the Materials Project"}], "energy_above_that_mixture_meV_per_atom": -7}, "structure": {"cell": {"a": 7.289, "b": 4.168, "c": 7.562, "beta": 108.07}, "sites": [["K", "1a", 0, 0, 0], ["K", "1e", 0.5, 0.5, 0], ["Pb", "1f", 0, 0.5, 0.5], ["U", "1g", 0.5, 0, 0.5], ["S", "2m", 0.2654, 0, 0.7104], ["S", "2n", 0.283, 0.5, 0.294]], "relaxed_in": "r²SCAN+rVV10", "before_relaxation": {"source": "a calculated one from the Alexandria database", "space_group": "P2/m", "cell": {"a": 7.364, "b": 4.17, "c": 7.674, "beta": 107.87}, "sites": [["K", "1a", 0, 0, 0], ["K", "1e", 0.5, 0.5, 0], ["Pb", "1f", 0, 0.5, 0.5], ["U", "1g", 0.5, 0, 0.5], ["S", "2m", 0.2666, 0, 0.7074], ["S", "2n", 0.287, 0.5, 0.2985]]}}, "notes_on_the_results": {"notes": ["Through its 6 S, Pb shares edges with 2 Pb and 4 U. Through its 6 S, U shares edges with 4 Pb and 2 U. That count leaves out K.", "The magnetic order is undecided, since the lowest states are too close to rank with confidence.", "Spin–orbit coupling changes the gap by at most a third, and on average narrows the direct gaps by under a third of the least one, so the bands are taken not to be inverted by it.", "A run with spin–orbit coupling can settle in several states, so it was started both afresh and from the saved density of a run without the coupling. The start from the density gives the values with the coupling, since it ended 18 meV per uranium atom below the fresh start, which had a gap of 0.66 eV. These starts can't rule out a still lower state. Each run that read the density was on the DFT code, and its time includes a repeat of the run that saved it."]}, "run_times": {"relaxation_and_ground_state": ["The learned potential PET-OMat, first guess at the structure, which DFT may not use (8 atoms): 11 s on 4 vCPUs (AMD EPYC).", "r²SCAN+rVV10 single point, 8 runs (8 atoms): from 11 s (96 k-points, light settings) to 32 s (96 k-points, spin-polarised, light settings) on 4 vCPUs, summing to 2.7 min.", "r²SCAN+rVV10 single point, 15 runs (spin-polarised): from 7 s (16 atoms, 48 k-points, light settings) to 39 s (32 atoms, 24 k-points, light settings) on 16 vCPUs, summing to 5.0 min.", "r²SCAN+rVV10 relaxation (8 atoms, 96 k-points, spin-polarised, 6 steps): 97 s on 16 vCPUs (Intel Xeon).", "r²SCAN+rVV10 single point with band energies, 4 runs (16 atoms, spin-polarised): from 15 s (30 k-points, bands at 11 k-points) to 75 s (100 k-points, bands at 113 k-points) on 16 vCPUs (Intel Xeon), summing to 2.6 min.", "r²SCAN+rVV10+SOC single point with band energies, 2 runs (16 atoms, 30 k-points): 38 s (with a search for the band edges over many further k-points) and 74 s (bands at 11 k-points) on 16 vCPUs.", "r²SCAN+rVV10+SOC single point with band energies, 2 runs (16 atoms, 30 k-points): 17 min (bands at 11 k-points) and 57 min (with a search for the band edges over many further k-points) on 4 vCPUs (Intel Xeon).", "Together these used 8.1 vCPU-hours."]}}